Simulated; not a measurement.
{"formula": "BaSr4O5", "space_group": "C2/m", "property": "quasiparticle band gap", "method": {"name": "G₀W₀ from r²SCAN, without phonons or spin–orbit coupling, but for the values that name the coupling", "program": "dft", "known_error": "In our tests on 25 oxides such as SnO₂, CaO and LaAlO₃, G₀W₀ from r²SCAN missed 12 measured band gaps by 0.4 eV on average, either way, and lay 0.3 above 13 edges of absorption."}, "notes": ["For the gap with spin–orbit coupling, each band edge is moved as the coupling moves it in r²SCAN.", "Excitons absorb light below this gap: by some tens of meV in a covalent semiconductor, by up to several tenths of an eV in an oxide, and by 1 to 4 eV where molecular ions or separate groups, such as NO₂⁻ or VO₄³⁻, hold them.", "The DFT code gives the quasiparticle levels, and our own scripts extrapolate them in plane waves and k-points and interpolate them onto a denser mesh of k-points.", "Coordinates of k are in the reciprocal axes of the conventional cell."], "values": {"band_gap_eV": 5.12, "gap_type": "indirect, but nearly direct", "valence_top_at": "zone-boundary point k = (0.5, 0.5, 0)", "conduction_bottom_at": "zone-boundary point k = (1, 0, 0)", "least_direct_gap_eV": 5.17, "least_direct_gap_at": "zone-boundary point k = (0.5, 0.5, 0)", "numerical_error_eV": 0.12, "quasiparticle_weight_at_valence_top": 0.76, "quasiparticle_weight_at_conduction_bottom": 0.85, "gap_between_the_same_states_in_r²SCAN_eV": 3.41, "gap_between_the_same_states_with_bare_exchange_eV": 12.5, "band_gap_with_spin_orbit_eV": 5.08, "least_direct_gap_with_spin_orbit_eV": 5.13}, "structure": {"cell": {"a": 12.295, "b": 3.698, "c": 9.095, "beta": 119.55}, "sites": [["Ba", "2a", 0, 0, 0], ["Sr", "4i", 0.1982, 0, 0.7963], ["Sr", "4i", 0.399, 0, 0.5952], ["O", "2c", 0, 0, 0.5], ["O", "4i", 0.2038, 0, 0.309], ["O", "4i", 0.3943, 0, 0.108]], "relaxed_in": "r²SCAN", "starting_structure": "a calculated one from the Alexandria database"}, "ground_state": {"method": "r²SCAN", "program": "dft", "energy_above_hull_meV_per_atom": 17, "band_gap_eV": 3.41, "magnetic_order": "none"}, "notes_on_the_results": {"notes": ["Other k-points, in another valley or along a flat band, lie so near an edge in energy that whether the gap is direct is too close to tell. Taken at face value, the valence band is 0.02 eV lower at Γ than at the zone-boundary point k = (0.5, 0.5, 0), and the conduction band is 0.05 eV higher at the zone-boundary point k = (0.5, 0.5, 0) than at the zone-boundary point k = (1, 0, 0).", "On 48 k-points, with the screening and the empty bands cut off at 100 eV, G₀W₀'s gap is an unconverged 4.53 eV. Extrapolating the mesh, from 24 and 48 points, changes that by 0.00 eV. Extrapolating the basis, by runs with harder PAW files and cutoffs of up to 260 eV on a coarser mesh, and by a remainder that is fitted to higher cutoffs in small cells, changes it by +0.60 eV. The numerical error is about ±0.12 eV, mostly from the basis."]}, "run_times": {"this_property": ["G₀W₀@r²SCAN quasiparticle energies with their ground state, 5 runs (10 atoms): from 15 s (3 k-points, 448 bands, 100 eV screening cutoff) to 72 s (3 k-points, 1,752 bands, 260 eV screening cutoff) on 4 vCPUs (Intel Xeon), summing to 3.2 min.", "G₀W₀@r²SCAN quasiparticle energies with their ground state (10 atoms, 48 k-points, 448 bands, 100 eV screening cutoff): 25 s on 16 vCPUs (AMD EPYC).", "r²SCAN single point with band energies (10 atoms, 54 k-points, bands at 13 k-points): 8 s on 4 vCPUs (AMD EPYC).", "r²SCAN+SOC single point with band energies (10 atoms, 54 k-points, with a search for the band edges over many further k-points): 12 s on 16 vCPUs (AMD EPYC).", "Together these used 23 vCPU-minutes."]}}